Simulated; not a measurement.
{"formula": "BaAgScS3", "space_group": "P2_1/m", "property": "Seebeck coefficient against doping and temperature", "of": {"carriers": "holes"}, "method": {"name": "Boltzmann equation at a constant relaxation time, on r²SCAN's bands with spin–orbit coupling", "program": "The DFT code and BoltzTraP2 26.3.1", "known_error": "In our only tests with gaps over 1 eV in r²SCAN, on three oxides and TiCoSb, whose gaps reach 2.2 eV, it fell short of all 14 measured coefficients, typically by a third."}, "notes": ["BoltzTraP2 interpolated the bands from 270 k-points that symmetry leaves distinct, and misses further points near the edges by about 1 meV.", "Each mass is that of one parabolic band with as many holes and the same conductivity or Seebeck coefficient. Those are of the holes alone, and count the undoped crystal's own among them.", "While one sign of carrier conducts, the coefficient depends on how the relaxation time changes with energy, and not on its length. The second set of values has scattering in proportion to the density of states, which in doped crystals missed measurements by more, nearly always falling short, and sometimes had the wrong sign.", "The highest power factor is sought among the dopings of 10¹⁷ to 10²¹ per cm³ that give the coefficient the carriers' own sign, and leave the Fermi level within 0.5 eV of the gap.", "Doping only moves the Fermi level in the static crystal's bands, which is crude at 10²¹ per cm³. Phonon drag and polarons are left out, and whether the crystal can be so doped or so heated isn't calculated.", "The remaining notes are on the crystal's structure and ground state.", "r²SCAN puts Cu's and Ag's filled d levels too high, so such a compound's gap is typically 0.6 to 1.1 eV too narrow, and can close."], "caution": "Some of these results are doubtful; see the notes after them.", "structure": {"cell": {"a": 8.046, "b": 4.003, "c": 9.129, "beta": 107.89}, "sites": [["Ag", "2e", 0.0951, 0.25, 0.0954], ["Ba", "2e", 0.2246, 0.25, 0.756], ["Sc", "2e", 0.6778, 0.25, 0.6514], ["S", "2e", 0.111, 0.25, 0.3723], ["S", "2e", 0.542, 0.25, 0.3586], ["S", "2e", 0.731, 0.25, 0.9525]], "relaxed_in": "r²SCAN", "starting_structure": "a calculated one from the Open Quantum Materials Database"}, "values": {"net_doping_per_cm3": [1e+18, 1e+19, 1e+20, 1e+21], "seebeck_coefficient_microvolt_per_K": {"300 K": [514, 319, 146, 29], "600 K": [612, 414, 223, 56], "900 K": [575, 459, 265, 84]}, "seebeck_coefficient_with_scattering_by_density_of_states_microvolt_per_K": {"300 K": [444, 250, 83, 43], "600 K": [549, 352, 169, 61], "900 K": [442, 413, 225, 72]}, "seebeck_coefficient_by_axis_microvolt_per_K": {"best conducting": {"300 K": [518, 323, 152, 35], "600 K": [621, 424, 233, 62], "900 K": [610, 468, 272, 85]}, "second": {"300 K": [507, 311, 132, -25], "600 K": [582, 384, 190, 7], "900 K": [439, 425, 231, 85]}, "third": {"300 K": [493, 297, 116, -27], "600 K": [565, 367, 172, 4], "900 K": [410, 409, 216, 71]}}, "conductivity_over_relaxation_time_1e18_per_ohm_m_s": {"300 K": [0.031, 0.31, 2.8, 17], "600 K": [0.025, 0.25, 2.3, 16], "900 K": [0.023, 0.21, 2.0, 15]}, "conductivity_over_relaxation_time_by_axis_1e18_per_ohm_m_s": {"best conducting": {"300 K": [0.069, 0.69, 6.3, 46], "600 K": [0.058, 0.58, 5.6, 43], "900 K": [0.054, 0.51, 5.0, 40]}, "second": {"300 K": [0.017, 0.17, 1.5, 4.3], "600 K": [0.011, 0.11, 1.0, 3.8], "900 K": [0.0097, 0.083, 0.76, 3.9]}, "third": {"300 K": [0.0078, 0.076, 0.62, 1.2], "600 K": [0.0047, 0.046, 0.4, 1.2], "900 K": [0.0038, 0.031, 0.28, 1.2]}}, "undoped_seebeck_coefficient_microvolt_per_K": {"600 K": -268, "900 K": -225}, "undoped_seebeck_coefficient_with_scattering_by_density_of_states_microvolt_per_K": {"600 K": -589, "900 K": -442}, "undoped_seebeck_coefficient_by_axis_microvolt_per_K": {"best conducting": {"600 K": -49, "900 K": -63}, "second": {"600 K": -726, "900 K": -571}, "third": {"600 K": -127, "900 K": -92}}, "undoped_conductivity_over_relaxation_time_1e18_per_ohm_m_s": {"600 K": 0.00021, "900 K": 0.011}, "undoped_conductivity_over_relaxation_time_by_axis_1e18_per_ohm_m_s": {"best conducting": {"600 K": 0.00038, "900 K": 0.02}, "second": {"600 K": 0.0002, "900 K": 0.01}, "third": {"600 K": 4.6e-05, "900 K": 0.0019}}, "undoped_carriers_of_each_sign_per_cm3": {"600 K": 3000000000000000.0, "900 K": 1.7e+17}, "fermi_level_below_the_valence_band_top_eV": {"300 K": [-0.09, -0.03, 0.05, 0.22], "600 K": [-0.24, -0.12, 0.01, 0.22], "900 K": [-0.42, -0.24, -0.05, 0.22]}, "conductivity_mass_in_electron_masses": {"300 K": [0.9, 0.91, 1.0, 1.6], "600 K": [1.1, 1.1, 1.2, 1.7], "900 K": [1.4, 1.4, 1.4, 1.9]}, "seebeck_mass_in_electron_masses": {"300 K": [1.2, 1.2, 1.3, 0.96], "600 K": [1.2, 1.2, 1.3, 0.95], "900 K": [1.2, 1.2, 1.2, 0.98]}, "highest_power_factor_over_relaxation_time_1e10_W_per_m_K2_s": {"300 K": 6.0, "600 K": 13, "900 K": 17}, "doping_at_that_power_factor_per_cm3": {"300 K": 1e+20, "600 K": 2e+20, "900 K": 3e+20}, "seebeck_coefficient_at_that_power_factor_microvolt_per_K": {"300 K": 130, "600 K": 165, "900 K": 177}, "gap_of_these_bands_eV": 1.04}, "ground_state": {"method": "r²SCAN", "program": "dft", "energy_above_hull_meV_per_atom": 25, "magnetic_order": "none"}, "notes_on_the_results": {"notes": ["The undoped crystal's own electrons and holes change the coefficient by 10 μV/K or more up to 10¹⁸ per cm³ at 900 K, and the second set's often at heavier doping and lower temperature too. Those values hang on the gap, and on giving electrons and holes the same relaxation time. r²SCAN usually makes a gap too narrow. HSE06 gives these bands a gap of 1.66 eV.", "The bands have a gap of 1.04 eV, against a gap of 1.05 eV without spin–orbit coupling.", "Within 0.3 eV of their top, the valence bands have maxima at Γ (one valley).", "The undoped values hang on the gap, and the coefficient above all on the assumption that electrons and holes have the same relaxation time. At 600 K they hold only for a perfect crystal, since a real one's defects can outnumber so few carriers. At 600 K the coefficient can be tens of μV/K off, since the sums count no state over 18 kT from the Fermi level. At 300 K the gap is too wide for the sums to give them.", "The values without an axis are for grains of all orientations side by side. In so low a symmetry the axes are the conductivity's principal ones, which are found anew at each doping and temperature. It can conduct under 5% as well along the third as it does at best, so the coefficient there is of little use, and a few carriers of the other sign can set it."]}, "run_times": {"this_property": ["r²SCAN+SOC single point with band energies, 3 runs (12 atoms, 36 k-points): from 12 s (bands at 46 k-points) to 47 s (bands at 145 k-points) on 16 vCPUs (AMD EPYC), summing to 82 s.", "BoltzTraP2, band interpolation and Boltzmann transport (12 atoms, 9 bands, 270 irreducible k-points): 4 s on 4 vCPUs (AMD EPYC).", "BoltzTraP2, band interpolation and search for valleys (12 atoms, 9 bands, 270 irreducible k-points): 2 s on 4 vCPUs (AMD EPYC).", "Together these used 22 vCPU-minutes."]}}